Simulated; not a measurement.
{"formula": "RbZn(SO4)Cl", "space_group": "P2_1/c", "property": "phonon spectrum", "method": {"name": "harmonic phonons by finite displacements in r²SCAN", "program": "The DFT code for the forces and phonopy 4.13 for the interpolation, with our own scripts for the force constants and sums", "known_error": "In our tests of r²SCAN on insulators without moments, the highest optical frequency at Γ, without any longitudinal shift, was typically 1.3% from the measured one (91 crystals) and the entropy at 298 K 1.2% (62), with nine in ten within about 6 and 4%, but one soft polar mode was 30% too low."}, "notes": ["The force constants are from frozen waves at 8 distinct wavevectors, on a superlattice that is at least 14 Å across.", "The LO–TO splitting is from Born charges and ε∞ found by perturbation theory with r²SCAN.", "The optical frequencies at Γ are without the shift of the longitudinal modes.", "The sums over the modes are given whether or not the crystal survives to each temperature, and leave out anharmonicity and thermal expansion.", "An instability between the calculated wavevectors could be missed, as could a weak one to a uniform strain.", "The Debye temperature is that of a Debye spectrum with the same mean frequency, and can lie far from the usual one, which rests on the sound waves.", "The dispersion's lines are in the reciprocal axes of the conventional cell, and run from Γ up to the wave that doubles the primitive cell. A point with * is interpolated, which is least sure for the lowest branches, and can make a real mode imaginary. At ζ = 0 the longitudinal modes have their shift for that direction. Only the lowest and the highest modes are listed, and … stands for the rest.", "Wavevectors q are in the reciprocal axes of the conventional cell.", "The remaining notes are on the crystal's structure and ground state.", "The gap in r²SCAN is typically 20 to 30% too narrow, by our tests."], "caution": "Some of these results are doubtful; see the notes after them.", "structure": {"cell": {"a": 7.265, "b": 9.65, "c": 8.388, "beta": 95.95}, "sites": [["Rb", "4e", 0.138, 0.0783, 0.3033], ["Zn", "4e", 0.4058, 0.696, 0.457], ["S", "4e", 0.3974, 0.0712, 0.7347], ["Cl", "4e", 0.1252, 0.6835, 0.5289], ["O", "4e", 0.2147, 0.0575, 0.6496], ["O", "4e", 0.3888, 0.1683, 0.8729], ["O", "4e", 0.4757, 0.5641, 0.2955], ["O", "4e", 0.465, 0.6234, 0.8712]], "relaxed_in": "r²SCAN", "starting_structure": "a measured one from the Crystallography Open Database"}, "values": {"has_imaginary_modes": null, "highest_frequency_cm-1": 1271, "optical_frequencies_at_gamma_cm-1": [37, 39, 41, 47, 56, 56, 59, 60, 65, 65, 70, 73, 75, 76, 79, 83, 85, 86, 89, 94, 94, 96, 99, 100, 104, 104, 104, 108, 110, 113, 113, 117, 121, 123, 123, 129, 130, 133, 138, 142, 152, 152, 178, 180, 194, 259, 264, 267, 269, 325, 329, 334, 341, 346, 347, 361, 363, 415, 422, 430, 431, 507, 508, 509, 509, 574, 576, 576, 577, 593, 594, 598, 598, 674, 676, 677, 680, 995, 995, 999, 1004, 1037, 1046, 1050, 1057, 1058, 1101, 1124, 1139, 1229, 1231, 1236, 1242], "highest_longitudinal_frequency_at_gamma_cm-1": 1271, "frequencies_at_zone_boundary_cm-1": {"q = (1/2, 0, 0)": [16, 36, 36, 40, 47, 51, 53, 54, 55, 58, 60, 63, 65, 67, 69, 71, 74, 79, 81, 82, 83, 88, 90, 98, 99, 100, 102, 103, 106, 106, 111, 113, 115, 115, 115, 121, 123, 123, 129, 133, 134, 140, 142, 151, 152, 177, 181, 192, 259, 264, 269, 270, 329, 331, 337, 346, 346, 347, 359, 366, 415, 421, 431, 431, 507, 508, 508, 511, 574, 576, 577, 579, 593, 593, 597, 598, 675, 677, 681, 684, 995, 995, 998, 1004, 1038, 1046, 1054, 1056, 1058, 1098, 1120, 1129, 1229, 1242, 1247, 1264], "q = (1/2, 0, 1/2)": [21, 21, 42, 42, 47, 47, 48, 48, 56, 56, 61, 61, 67, 67, 74, 74, 78, 78, 83, 83, 88, 88, 90, 90, 93, 93, 101, 101, 102, 102, 113, 113, 116, 116, 121, 121, 126, 126, 132, 132, 142, 142, 148, 148, 166, 166, 187, 187, 261, 261, 270, 270, 328, 328, 342, 342, 346, 346, 363, 363, 420, 420, 427, 427, 507, 507, 511, 511, 576, 576, 578, 578, 595, 595, 596, 596, 674, 674, 683, 683, 997, 997, 1000, 1000, 1043, 1043, 1051, 1051, 1094, 1094, 1122, 1122, 1229, 1229, 1254, 1254], "q = (1/2, 1/2, 0)": [27, 27, 40, 40, 49, 49, 55, 55, 58, 58, 61, 61, 66, 66, 72, 72, 77, 77, 86, 86, 88, 88, 93, 93, 94, 94, 100, 100, 108, 108, 112, 112, 116, 116, 116, 116, 122, 122, 129, 129, 142, 142, 149, 149, 167, 167, 184, 184, 261, 261, 269, 269, 331, 331, 341, 341, 354, 354, 358, 358, 418, 418, 431, 431, 508, 508, 509, 509, 576, 576, 577, 577, 594, 594, 598, 598, 679, 679, 679, 679, 995, 995, 1000, 1000, 1048, 1048, 1054, 1054, 1089, 1089, 1118, 1118, 1235, 1235, 1253, 1253], "q = (0, 0, 1/2)": [27, 27, 37, 37, 40, 40, 50, 50, 55, 55, 59, 59, 68, 68, 73, 73, 74, 74, 84, 84, 87, 87, 91, 91, 95, 95, 102, 102, 105, 105, 111, 111, 115, 115, 121, 121, 123, 123, 135, 135, 140, 140, 148, 148, 168, 168, 189, 189, 262, 262, 274, 274, 326, 326, 338, 338, 347, 347, 366, 366, 421, 421, 428, 428, 507, 507, 510, 510, 576, 576, 579, 579, 595, 595, 598, 598, 674, 674, 680, 680, 999, 999, 1000, 1000, 1043, 1043, 1051, 1051, 1105, 1105, 1130, 1130, 1235, 1235, 1240, 1240], "q = (0, 1/2, 0)": [28, 28, 35, 35, 44, 44, 55, 55, 58, 58, 61, 61, 64, 64, 70, 70, 79, 79, 84, 84, 90, 90, 92, 92, 95, 95, 102, 102, 106, 106, 110, 110, 114, 114, 118, 118, 122, 122, 128, 128, 142, 142, 149, 149, 170, 170, 189, 189, 261, 261, 268, 268, 329, 329, 336, 336, 354, 354, 363, 363, 418, 418, 431, 431, 508, 508, 508, 508, 576, 576, 577, 577, 594, 594, 598, 598, 676, 676, 678, 678, 995, 995, 1001, 1001, 1048, 1048, 1053, 1053, 1103, 1103, 1136, 1136, 1230, 1230, 1239, 1239], "q = (1/2, 1/2, 1/2)": [31, 31, 34, 34, 51, 51, 52, 52, 55, 55, 61, 61, 69, 69, 70, 70, 77, 77, 79, 79, 87, 87, 96, 96, 97, 97, 103, 103, 105, 105, 112, 112, 117, 117, 117, 117, 126, 126, 128, 128, 143, 143, 144, 144, 169, 169, 187, 187, 262, 262, 269, 269, 332, 332, 336, 336, 354, 354, 357, 357, 420, 420, 427, 427, 507, 507, 511, 511, 576, 576, 578, 578, 595, 595, 596, 596, 675, 675, 682, 682, 997, 997, 1000, 1000, 1047, 1047, 1055, 1055, 1094, 1094, 1118, 1118, 1229, 1229, 1253, 1253], "q = (0, 1/2, 1/2)": [31, 31, 41, 41, 41, 41, 44, 44, 55, 55, 64, 64, 65, 65, 71, 71, 84, 84, 86, 86, 89, 89, 92, 92, 100, 100, 101, 101, 103, 103, 111, 111, 116, 116, 117, 117, 122, 122, 126, 126, 141, 141, 146, 146, 170, 170, 192, 192, 263, 263, 270, 270, 329, 329, 334, 334, 356, 356, 358, 358, 420, 420, 427, 427, 507, 507, 510, 510, 576, 576, 578, 578, 595, 595, 598, 598, 675, 675, 679, 679, 999, 999, 999, 999, 1046, 1046, 1054, 1054, 1103, 1103, 1129, 1129, 1235, 1235, 1238, 1238]}, "dispersion_cm-1": {"(ζ, 0, 0)": {"ζ = 0": [0, 0, 0, 37, 39, 41, 47, 56, 56, 59, 60, 65, 65, 70, 73, 75, 76, "…", 1139, 1231, 1236, 1242, 1266], "ζ = 1/4*": [18, 22, 34, 38, 40, 44, 46, 51, 56, 60, 62, 65, 66, 68, 71, "…", 1134, 1230, 1240, 1244, 1265], "ζ = 1/2": [16, 36, 36, 40, 47, 51, 53, 54, 55, 58, 60, 63, 65, 67, 69, "…", 1129, 1229, 1242, 1247, 1264]}, "(0, ζ, 0)": {"ζ = 0": [0, 0, 0, 37, 39, 43, 47, 56, 56, 60, 60, 65, 65, 73, 73, 75, 76, "…", 1139, 1229, 1232, 1236, 1242], "ζ = 1/4*": [15, 20, 30, 38, 39, 44, 49, 49, 58, 58, 59, 64, 66, 71, 71, "…", 1139, 1229, 1231, 1237, 1241], "ζ = 1/2": [28, 28, 35, 35, 44, 44, 55, 55, 58, 58, 61, 61, 64, 64, 70, 70, 79, 79, 84, 84, 90, 90, 92, 92, 95, 95, 103, 103, 106, 106, "…", 1053, 1053, 1103, 1103, 1136, 1136, 1230, 1230, 1239, 1239]}, "(0, 0, ζ)": {"ζ = 0": [0, 0, 0, 37, 39, 41, 47, 56, 57, 59, 60, 65, 65, 70, 73, 75, 76, "…", 1142, 1231, 1236, 1241, 1242], "ζ = 1/4*": [13, 20, 29, 34, 40, 41, 51, 54, 54, 58, 58, 64, 64, 67, 70, "…", 1139, 1233, 1237, 1239, 1242], "ζ = 1/2": [27, 27, 37, 37, 40, 40, 50, 50, 55, 55, 59, 59, 68, 68, 73, 73, 74, 74, 84, 84, 87, 87, 91, 91, 95, 95, 102, 102, 105, 105, "…", 1051, 1051, 1105, 1105, 1130, 1130, 1235, 1235, 1240, 1240]}}, "density_of_states": {"bin_width_cm-1": 100, "percent_of_modes": [28, 22, 4, 8, 4, 12, 4, 0, 0, 3, 6, 3, 4]}, "mean_frequency_cm-1": 387, "mean_frequency_by_element_cm-1": {"Rb": 71, "Zn": 176, "S": 681, "Cl": 151, "O": 504}, "debye_temperature_of_the_mean_frequency_K": 742, "widest_gap_cm-1": 310, "branch_groups": [{"branches": 48, "range_cm-1": [0, 194], "kinetic_energy_percent": {"O": 31, "Rb": 25, "Cl": 19, "Zn": 18}}, {"branches": 4, "range_cm-1": [259, 283], "kinetic_energy_percent": {"O": 62, "Zn": 23, "S": 11}}, {"branches": 8, "range_cm-1": [325, 379], "kinetic_energy_percent": {"O": 37, "Cl": 33, "Zn": 25}}, {"branches": 4, "range_cm-1": [415, 431], "kinetic_energy_percent": {"O": 98}}, {"branches": 4, "range_cm-1": [506, 511], "kinetic_energy_percent": {"O": 95}}, {"branches": 4, "range_cm-1": [574, 582], "kinetic_energy_percent": {"O": 77, "S": 22}}, {"branches": 4, "range_cm-1": [593, 598], "kinetic_energy_percent": {"O": 75, "S": 24}}, {"branches": 4, "range_cm-1": [673, 685], "kinetic_energy_percent": {"O": 76, "S": 22}}, {"branches": 4, "range_cm-1": [995, 1004], "kinetic_energy_percent": {"O": 96}}, {"branches": 8, "range_cm-1": [1037, 1144], "kinetic_energy_percent": {"O": 59, "S": 41}}, {"branches": 4, "range_cm-1": [1227, 1271], "kinetic_energy_percent": {"O": 57, "S": 43}}], "zero_point_energy_meV_per_atom": 72.0, "vibrational_free_energy_meV_per_atom": {"50 K": 71, "100 K": 67, "200 K": 50, "298 K": 26, "600 K": -83, "1000 K": -282}, "vibrational_entropy_J_per_K_mol_atoms": {"50 K": 4.6, "100 K": 11.1, "200 K": 20.4, "298 K": 27.2, "600 K": 41.5, "1000 K": 53.3}, "isochoric_heat_capacity_J_per_K_mol_atoms": {"50 K": 7.1, "100 K": 11.4, "200 K": 15.7, "298 K": 18.3, "600 K": 22.3, "1000 K": 23.8}, "isochoric_specific_heat_at_298_K_J_per_g_K": 0.52, "mean_on_site_force_constant_N_per_m": {"Rb": 30, "Zn": 174, "S": 1236, "Cl": 71, "O": 367}, "rms_displacement_along_one_axis_at_298_K_Å": null, "rms_displacement_along_one_axis_at_0_K_Å": null, "rms_displacement_by_axis_at_298_K_Å": null}, "ground_state": {"method": "r²SCAN", "program": "dft", "energy_above_hull_meV_per_atom": 0, "magnetic_order": "none"}, "notes_on_the_results": {"notes": ["The zone's boundary is listed only where a wave doubles the cell. The softest mode there has 48% of its kinetic energy on Rb, 32% on O and 12% on Zn. O moves furthest.", "A mode at Γ or on the zone's boundary is too soft, beside the calculation's noise, to be sure of its frequency or that it's real, so the displacements are unsettled and may be far off, and the sums at 50 to 200 K are less sure than the rest."]}, "run_times": {"this_property": ["r²SCAN single point, 217 runs: from 9 s (32 atoms, 32 k-points) to 46 s (64 atoms, 16 k-points) on 16 vCPUs, summing to 94 min.", "r²SCAN DFPT permittivity and Born charges with their ground state (32 atoms, 16 k-points, further k-points of its own for the field's response): 39 s on 16 vCPUs (AMD EPYC).", "phonopy, phonon spectrum and thermal properties from given force constants (32 atoms): 7 s on 4 vCPUs (AMD EPYC).", "phonopy, phonon density of states from given force constants (32 atoms): 3 s on 4 vCPUs (AMD EPYC).", "phonopy, phonon dispersion from given force constants (32 atoms): 2 s on 4 vCPUs (AMD EPYC).", "Together these used 25 vCPU-hours."]}}